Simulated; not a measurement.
{"material": "amorphous Y₀.₇Sm₀.₃O₁.₅ on GaAs", "family": "amorphous insulators on silicon, germanium and other cubic channels", "design": {"channel": "GaAs", "host": "Y", "guest": "Sm", "share": 0.3, "nitrogen": 0}, "what": "one periodic stack of amorphous Y₀.₇Sm₀.₃O₁.₅ and GaAs(001), with two interfaces", "formula": "Ga48Sm15Y35As40O87", "method": "A stack is periodic, with two abrupt interfaces on GaAs(001), and has no native oxide, interlayer, hydrogen or fixed charge. Both of the channel's faces end in Ga. The insulator has just enough extra anions to take the electrons of the faces' cut bonds. The insulator was melted and quenched between the faces by the learned potential PET-MAD, with every mass set to 25 u, under restraints that keep the channel whole, its back bonds free of anions, the anions apart and the film unpolarised. Then r²SCAN relaxed it for up to about eight steps at one k-point, with the channel's inner planes held, and lined up the two sides by the potentials at their atoms. The insulator's edges are medians over 6 cells of the glass alone, which PET-MAD quenched and r²SCAN relaxed. They are from PBE0 with 1/ε∞ of exact exchange, in one snapshot of PET-MAD's zero-point and 300 K vibrations. The channel's edges are HSE06's at r²SCAN's lattice, with the valence edge raised as spin–orbit coupling raises r²SCAN's. The code is our DFT code, but for the channel's lattice and spin–orbit shift and the glass's ε∞, which are VASP's.", "check_against_measurements": {"summary": "This method failed its check, against internal photoemission from one group on 12 channels and photoemission from seven groups on silicon. Between channels, a change in the insulator's conduction edge over the channel's valence edge was 0.68 eV off (root mean square), where 0.5 was allowed and predicting no change gives 0.70. A change of insulator was 0.69 eV off for electrons, against 0.64, and 0.87 for holes, against 0.92. Without silica, both were about twice as far off as predicting no change. Against internal photoemission, the conduction edges of insulators other than silica lay 0.5 eV too low on silicon, on average, and 0.5 eV too high on germanium. Barriers for holes were 0.7 eV too high on average, and Al₂O₃'s and HfO₂'s on silicon 0.9 to 2.3 eV too high. Nine of the alloy channels weren't compared, SiGe among them. The channel's gap, which the barrier for electrons subtracts, is unchecked, as are the density, the permittivity and the bonds.", "properties": {}}, "known_limit": "Where our DFT code holds a lanthanide's 4f shell in the core, it uses pslibrary's PAW files with an added f projector. That projector was set by agreement with VASP, so a repeat in VASP isn't wholly independent.", "caveats": ["The potential feels no long-range field, and it sets where the ions near the interface end up, and so the interface's dipole. Melting eight pairs again in r²SCAN moved their mean barriers by up to 0.7 eV, and the standard errors leave that out.", "A stack has a gap if r²SCAN gives it over 0.3 eV at its one k-point. The others are averaged in, and the mean is unsound if they are the majority.", "The learned potential treated Sm as Y. DFT has Sm with its 4f shell in the core, so the edges leave out any 4f levels.", "By our own rule, a cell is partly crystallised if its cations' strongest Bragg peak is over half a perfect crystal's. Glassy ones have 0.15 to 0.4 of it, and some lie between.", "The hybrid's gaps of these glasses can miss those of real films by about 2 eV either way. Silica's is 9.9 eV against a measured 8.9 (Afanas'ev and Stesmans, 2000)."], "this_stack": {"electron_barrier_ev": 2.247, "hole_barrier_ev": 2.098, "r2scan_gap_at_one_k_point_ev": 1.832}, "mean_of_all_stacks": {"electron_barrier_ev": 1.853, "hole_barrier_ev": 2.492, "percent_with_a_gap": 100.0}, "partly_crystallised": false, "strongest_bragg_peak_of_the_cations": 0.407, "mean_atom_of_the_channel_faces": {"bonds_to_insulator_anions": 2.0, "bonds_to_insulator_cations": 0.0, "bonds_along_the_face": 0.0, "share_with_under_four_bonds": 0.0}, "largest_force_left_ev_angstrom": 0.053, "quench_ps": 13.8, "structure_from_learned_potential": {"lattice_angstrom": [[11.336, 0.0, 0.0], [0.0, 11.336, 0.0], [0.0, 0.0, 32.385]], "sites_fractional": [["Ga", 0.9808, 0.9496, 0.4423], ["Ga", 0.2507, 0.2384, 0.4451], ["Ga", 0.9921, 0.4824, 0.4361], ["Ga", 0.2768, 0.7677, 0.4326], ["Ga", 0.4949, 0.9943, 0.4356], ["Ga", 0.7907, 0.2624, 0.4425], ["Ga", 0.5291, 0.544, 0.4431], ["Ga", 0.7455, 0.7517, 0.4308], ["As", 0.1285, 0.3638, 0.3963], ["As", 0.377, 0.1319, 0.3954], ["As", 0.1269, 0.8726, 0.3929], ["As", 0.3821, 0.6215, 0.3928], ["As", 0.6288, 0.3753, 0.403], ["As", 0.8847, 0.1149, 0.3986], ["As", 0.6238, 0.8801, 0.3899], ["As", 0.8801, 0.6233, 0.3932], ["Ga", 0.002, 0.2463, 0.351], ["Ga", 0.2521, 0.0063, 0.3506], ["Ga", 0.0006, 0.7487, 0.349], ["Ga", 0.2483, 0.4958, 0.3509], ["Ga", 0.5036, 0.256, 0.3526], ["Ga", 0.7529, 0.0042, 0.3501], ["Ga", 0.5009, 0.7509, 0.3484], ["Ga", 0.748, 0.4975, 0.3522], ["As", 0.125, 0.125, 0.3063], ["As", 0.375, 0.375, 0.3063], ["As", 0.125, 0.625, 0.3063], ["As", 0.375, 0.875, 0.3063], ["As", 0.625, 0.125, 0.3063], ["As", 0.875, 0.375, 0.3063], ["As", 0.625, 0.625, 0.3063], ["As", 0.875, 0.875, 0.3063], ["Ga", 0.0, 0.0, 0.2625], ["Ga", 0.25, 0.25, 0.2625], ["Ga", 0.0, 0.5, 0.2625], ["Ga", 0.25, 0.75, 0.2625], ["Ga", 0.5, 0.0, 0.2625], ["Ga", 0.75, 0.25, 0.2625], ["Ga", 0.5, 0.5, 0.2625], ["Ga", 0.75, 0.75, 0.2625], ["As", 0.125, 0.375, 0.2188], ["As", 0.375, 0.125, 0.2188], ["As", 0.125, 0.875, 0.2188], ["As", 0.375, 0.625, 0.2188], ["As", 0.625, 0.375, 0.2188], ["As", 0.875, 0.125, 0.2188], ["As", 0.625, 0.875, 0.2188], ["As", 0.875, 0.625, 0.2188], ["Ga", 0.0, 0.25, 0.175], ["Ga", 0.25, 0.0, 0.175], ["Ga", 0.0, 0.75, 0.175], ["Ga", 0.25, 0.5, 0.175], ["Ga", 0.5, 0.25, 0.175], ["Ga", 0.75, 0.0, 0.175], ["Ga", 0.5, 0.75, 0.175], ["Ga", 0.75, 0.5, 0.175], ["As", 0.125, 0.125, 0.1313], ["As", 0.375, 0.375, 0.1313], ["As", 0.125, 0.625, 0.1313], ["As", 0.375, 0.875, 0.1313], ["As", 0.625, 0.125, 0.1313], ["As", 0.875, 0.375, 0.1313], ["As", 0.625, 0.625, 0.1313], ["As", 0.875, 0.875, 0.1313], ["Ga", 0.9968, 0.0024, 0.0866], ["Ga", 0.2447, 0.2563, 0.0892], ["Ga", 0.9969, 0.5051, 0.086], ["Ga", 0.2489, 0.7512, 0.0848], ["Ga", 0.5039, 0.9965, 0.0865], ["Ga", 0.7503, 0.2509, 0.0867], ["Ga", 0.4944, 0.5092, 0.0867], ["Ga", 0.7454, 0.7534, 0.0855], ["As", 0.1219, 0.3775, 0.0434], ["As", 0.3806, 0.1375, 0.0477], ["As", 0.1179, 0.8764, 0.0401], ["As", 0.3729, 0.6303, 0.037], ["As", 0.632, 0.3933, 0.0457], ["As", 0.8718, 0.1246, 0.0407], ["As", 0.6174, 0.8697, 0.037], ["As", 0.8729, 0.6351, 0.0396], ["Ga", 0.0117, 0.2415, 0.9985], ["Ga", 0.2302, 0.0375, 0.0092], ["Ga", 0.9687, 0.7755, 0.991], ["Ga", 0.263, 0.4776, 0.9976], ["Ga", 0.488, 0.2873, 0.0075], ["Ga", 0.7695, 0.9752, 0.9966], ["Ga", 0.5092, 0.7302, 0.9844], ["Ga", 0.7267, 0.5328, 0.9958], ["Y", 0.7378, 0.0688, 0.7297], ["O", 0.3288, 0.3607, 0.8622], ["O", 0.2547, 0.5366, 0.816], ["Y", 0.474, 0.8215, 0.8671], ["O", 0.3552, 0.3658, 0.695], ["O", 0.8494, 0.8484, 0.4624], ["O", 0.7232, 0.4916, 0.8252], ["Sm", 0.9983, 0.7272, 0.5033], ["O", 0.1192, 0.9351, 0.9037], ["Y", 0.0449, 0.5705, 0.719], ["O", 0.2258, 0.1227, 0.4838], ["Y", 0.4646, 0.3544, 0.9142], ["Sm", 0.5011, 0.7565, 0.5074], ["O", 0.6634, 0.8935, 0.7273], ["O", 0.8584, 0.9271, 0.5668], ["O", 0.5812, 0.0616, 0.4763], ["Sm", 0.253, 0.5396, 0.8856], ["O", 0.4412, 0.5595, 0.4928], ["O", 0.6208, 0.6253, 0.9658], ["Y", 0.7779, 0.7846, 0.6813], ["O", 0.3997, 0.9811, 0.6319], ["Y", 0.723, 0.2915, 0.8331], ["Y", 0.4991, 0.4957, 0.5614], ["O", 0.3383, 0.6174, 0.6552], ["O", 0.074, 0.466, 0.872], ["O", 0.9697, 0.4155, 0.5739], ["Y", 0.2663, 0.7766, 0.6801], ["O", 0.0831, 0.1889, 0.776], ["Sm", 0.0501, 0.0411, 0.8152], ["Y", 0.0242, 0.0246, 0.6984], ["O", 0.5669, 0.6653, 0.5636], ["O", 0.2958, 0.4631, 0.5633], ["O", 0.7756, 0.1514, 0.8779], ["O", 0.2216, 0.0828, 0.701], ["O", 0.1098, 0.414, 0.7559], ["O", 0.388, 0.8775, 0.4552], ["Y", 0.2362, 0.0733, 0.6326], ["Y", 0.9214, 0.5248, 0.8265], ["Sm", 0.5504, 0.7563, 0.7574], ["Y", 0.9319, 0.2977, 0.7554], ["Sm", 0.494, 0.0476, 0.9445], ["O", 0.8743, 0.3945, 0.4606], ["O", 0.1775, 0.1571, 0.8525], ["O", 0.075, 0.737, 0.5641], ["O", 0.1909, 0.0341, 0.5654], ["Sm", 0.5089, 0.982, 0.5755], ["O", 0.3983, 0.9789, 0.8193], ["Y", 0.6831, 0.5795, 0.8945], ["Y", 0.7073, 0.5288, 0.7531], ["O", 0.902, 0.9078, 0.8467], ["Sm", 0.151, 0.3377, 0.8223], ["O", 0.6499, 0.3628, 0.8947], ["O", 0.0497, 0.7113, 0.947], ["O", 0.2232, 0.7313, 0.8773], ["O", 0.6318, 0.6659, 0.4591], ["O", 0.5512, 0.9956, 0.8853], ["Y", 0.33, 0.0114, 0.758], ["Y", 0.7422, 0.9586, 0.8897], ["Sm", 0.222, 0.7245, 0.7984], ["O", 0.5299, 0.2956, 0.8145], ["O", 0.3799, 0.167, 0.9093], ["O", 0.4958, 0.4285, 0.6243], ["O", 0.7017, 0.045, 0.9513], ["Y", 0.0435, 0.9222, 0.5876], ["O", 0.0415, 0.9266, 0.4949], ["Y", 0.9883, 0.5946, 0.5993], ["O", 0.5637, 0.2306, 0.961], ["Y", 0.64, 0.3024, 0.6428], ["O", 0.4322, 0.7993, 0.9396], ["O", 0.3901, 0.8756, 0.5412], ["O", 0.8493, 0.6935, 0.6271], ["Y", 0.2412, 0.9405, 0.5064], ["O", 0.7938, 0.4689, 0.9498], ["Sm", 0.5316, 0.9668, 0.679], ["O", 0.6538, 0.7727, 0.8786], ["O", 0.7382, 0.2394, 0.7639], ["Y", 0.2283, 0.8143, 0.9397], ["Y", 0.51, 0.2767, 0.7464], ["Sm", 0.7927, 0.0602, 0.6189], ["O", 0.7769, 0.2001, 0.4946], ["O", 0.9557, 0.2956, 0.9491], ["O", 0.191, 0.6887, 0.732], ["O", 0.43, 0.1699, 0.5547], ["O", 0.1312, 0.1421, 0.982], ["O", 0.4288, 0.7176, 0.81], ["Y", 0.3928, 0.1619, 0.8402], ["Y", 0.5897, 0.2162, 0.5187], ["O", 0.6298, 0.6575, 0.7014], ["Y", 0.9872, 0.4953, 0.9322], ["O", 0.0818, 0.492, 0.6528], ["O", 0.9266, 0.7347, 0.7199], ["O", 0.0019, 0.0883, 0.624], ["O", 0.811, 0.2616, 0.6211], ["Sm", 0.7557, 0.2499, 0.9352], ["O", 0.4705, 0.5455, 0.8856], ["O", 0.1872, 0.5113, 0.9494], ["O", 0.0192, 0.6992, 0.8138], ["O", 0.1629, 0.9204, 0.7825], ["O", 0.0097, 0.229, 0.6954], ["O", 0.4048, 0.8561, 0.719], ["O", 0.28, 0.3493, 0.4855], ["O", 0.054, 0.5467, 0.4837], ["O", 0.2016, 0.2621, 0.6132], ["O", 0.3282, 0.2164, 0.7748], ["Y", 0.9984, 0.2877, 0.6287], ["O", 0.3862, 0.3845, 0.9778], ["O", 0.6691, 0.0979, 0.5628], ["O", 0.8913, 0.4911, 0.7521], ["O", 0.8462, 0.9758, 0.6781], ["O", 0.1342, 0.8984, 0.65], ["O", 0.6484, 0.1226, 0.6648], ["O", 0.6301, 0.3886, 0.7012], ["O", 0.3015, 0.9888, 0.96], ["Sm", 0.7649, 0.9988, 0.5107], ["Y", 0.1893, 0.1081, 0.9173], ["Y", 0.4877, 0.5262, 0.6868], ["Y", 0.8831, 0.8122, 0.7806], ["Sm", 0.2041, 0.2695, 0.7246], ["Y", 0.8371, 0.4341, 0.5275], ["O", 0.5137, 0.0916, 0.7333], ["O", 0.7252, 0.7071, 0.7814], ["Sm", 0.0084, 0.7753, 0.8794], ["Y", 0.2455, 0.5313, 0.5029], ["O", 0.6499, 0.8901, 0.6253], ["O", 0.9282, 0.3315, 0.8223], ["Y", 0.257, 0.2302, 0.5439], ["O", 0.2157, 0.7314, 0.4845], ["O", 0.8658, 0.8767, 0.966], ["O", 0.6483, 0.3926, 0.5396], ["O", 0.5073, 0.5238, 0.7568], ["O", 0.6403, 0.8691, 0.5292], ["Y", 0.7314, 0.7589, 0.577], ["O", 0.8575, 0.6269, 0.5399], ["Y", 0.443, 0.497, 0.819], ["O", 0.8834, 0.6136, 0.8868], ["O", 0.9099, 0.008, 0.7597], ["Y", 0.2754, 0.4406, 0.6328]]}, "structure_after_r2scan": {"lattice_angstrom": [[11.336, 0.0, 0.0], [0.0, 11.336, 0.0], [0.0, 0.0, 32.385]], "sites_fractional": [["Ga", 0.9809, 0.9429, 0.4422], ["Ga", 0.2504, 0.2318, 0.4454], ["Ga", 0.9916, 0.4746, 0.4363], ["Ga", 0.276, 0.7632, 0.432], ["Ga", 0.4936, 0.9913, 0.4352], ["Ga", 0.7881, 0.2608, 0.4426], ["Ga", 0.5314, 0.535, 0.4417], ["Ga", 0.7464, 0.7448, 0.4285], ["As", 0.1286, 0.3585, 0.3962], ["As", 0.3776, 0.1299, 0.395], ["As", 0.1266, 0.87, 0.3925], ["As", 0.3829, 0.6173, 0.3926], ["As", 0.6299, 0.3712, 0.4017], ["As", 0.8841, 0.1115, 0.3994], ["As", 0.6233, 0.8772, 0.3897], ["As", 0.8832, 0.6179, 0.3925], ["Ga", 0.9998, 0.2438, 0.3512], ["Ga", 0.2517, 0.0053, 0.3507], ["Ga", 0.0002, 0.7474, 0.3488], ["Ga", 0.2467, 0.4937, 0.3512], ["Ga", 0.5032, 0.2545, 0.3521], ["Ga", 0.7525, 0.0034, 0.3504], ["Ga", 0.4993, 0.7491, 0.3485], ["Ga", 0.7478, 0.4955, 0.3518], ["As", 0.125, 0.125, 0.3063], ["As", 0.375, 0.375, 0.3063], ["As", 0.125, 0.625, 0.3063], ["As", 0.375, 0.875, 0.3063], ["As", 0.625, 0.125, 0.3063], ["As", 0.875, 0.375, 0.3063], ["As", 0.625, 0.625, 0.3063], ["As", 0.875, 0.875, 0.3063], ["Ga", 0.0, 0.0, 0.2625], ["Ga", 0.25, 0.25, 0.2625], ["Ga", 0.0, 0.5, 0.2625], ["Ga", 0.25, 0.75, 0.2625], ["Ga", 0.5, 0.0, 0.2625], ["Ga", 0.75, 0.25, 0.2625], ["Ga", 0.5, 0.5, 0.2625], ["Ga", 0.75, 0.75, 0.2625], ["As", 0.125, 0.375, 0.2188], ["As", 0.375, 0.125, 0.2188], ["As", 0.125, 0.875, 0.2188], ["As", 0.375, 0.625, 0.2188], ["As", 0.625, 0.375, 0.2188], ["As", 0.875, 0.125, 0.2188], ["As", 0.625, 0.875, 0.2188], ["As", 0.875, 0.625, 0.2188], ["Ga", 0.0, 0.25, 0.175], ["Ga", 0.25, 0.0, 0.175], ["Ga", 0.0, 0.75, 0.175], ["Ga", 0.25, 0.5, 0.175], ["Ga", 0.5, 0.25, 0.175], ["Ga", 0.75, 0.0, 0.175], ["Ga", 0.5, 0.75, 0.175], ["Ga", 0.75, 0.5, 0.175], ["As", 0.125, 0.125, 0.1313], ["As", 0.375, 0.375, 0.1313], ["As", 0.125, 0.625, 0.1313], ["As", 0.375, 0.875, 0.1313], ["As", 0.625, 0.125, 0.1313], ["As", 0.875, 0.375, 0.1313], ["As", 0.625, 0.625, 0.1313], ["As", 0.875, 0.875, 0.1313], ["Ga", 0.9944, 0.0035, 0.0866], ["Ga", 0.2452, 0.2551, 0.0898], ["Ga", 0.9965, 0.5048, 0.087], ["Ga", 0.2497, 0.7499, 0.0855], ["Ga", 0.5044, 0.9958, 0.0869], ["Ga", 0.7496, 0.2505, 0.0869], ["Ga", 0.4935, 0.5092, 0.0871], ["Ga", 0.7461, 0.7526, 0.0858], ["As", 0.1206, 0.3758, 0.0455], ["As", 0.3801, 0.1352, 0.0488], ["As", 0.1174, 0.8739, 0.0426], ["As", 0.3705, 0.6272, 0.0379], ["As", 0.6303, 0.3916, 0.0467], ["As", 0.8667, 0.1234, 0.0401], ["As", 0.6164, 0.8677, 0.038], ["As", 0.8733, 0.6308, 0.0411], ["Ga", 0.0104, 0.2428, 0.0003], ["Ga", 0.2263, 0.0359, 0.0119], ["Ga", 0.9746, 0.7695, 0.9943], ["Ga", 0.2607, 0.4717, 0.9992], ["Ga", 0.4863, 0.2841, 0.0086], ["Ga", 0.7688, 0.9674, 0.9962], ["Ga", 0.5077, 0.7285, 0.987], ["Ga", 0.7251, 0.5302, 0.9976], ["Y", 0.739, 0.0698, 0.7295], ["O", 0.3305, 0.3583, 0.8639], ["O", 0.2568, 0.5347, 0.8175], ["Y", 0.4564, 0.8133, 0.8686], ["O", 0.3521, 0.363, 0.6929], ["O", 0.8495, 0.8409, 0.4602], ["O", 0.7045, 0.486, 0.8251], ["Sm", 0.9924, 0.7145, 0.503], ["O", 0.1131, 0.9389, 0.9036], ["Y", 0.0434, 0.5681, 0.7177], ["O", 0.2209, 0.1164, 0.4835], ["Y", 0.4642, 0.3454, 0.9152], ["Sm", 0.4989, 0.7483, 0.5047], ["O", 0.6784, 0.8881, 0.7316], ["O", 0.8591, 0.9096, 0.567], ["O", 0.5789, 0.0559, 0.4768], ["Sm", 0.2564, 0.5424, 0.8893], ["O", 0.4464, 0.5434, 0.4917], ["O", 0.6202, 0.6249, 0.9683], ["Y", 0.782, 0.7782, 0.6822], ["O", 0.3886, 0.9593, 0.6348], ["Y", 0.7185, 0.289, 0.8343], ["Y", 0.4967, 0.4886, 0.562], ["O", 0.3379, 0.6116, 0.6548], ["O", 0.0676, 0.4779, 0.8728], ["O", 0.9724, 0.4007, 0.5738], ["Y", 0.2703, 0.7732, 0.6784], ["O", 0.0781, 0.1916, 0.7787], ["Sm", 0.0477, 0.0389, 0.8184], ["Y", 0.0295, 0.0041, 0.7075], ["O", 0.563, 0.6589, 0.5641], ["O", 0.2956, 0.4551, 0.5628], ["O", 0.773, 0.146, 0.8772], ["O", 0.2207, 0.0728, 0.7013], ["O", 0.1044, 0.4155, 0.7555], ["O", 0.384, 0.8768, 0.4537], ["Y", 0.2276, 0.0637, 0.6332], ["Y", 0.9016, 0.5331, 0.8252], ["Sm", 0.5617, 0.7536, 0.7621], ["Y", 0.929, 0.2963, 0.7558], ["Sm", 0.4882, 0.036, 0.9464], ["O", 0.8715, 0.3918, 0.461], ["O", 0.1778, 0.1582, 0.8548], ["O", 0.0714, 0.7241, 0.5651], ["O", 0.1929, 0.0255, 0.5648], ["Sm", 0.5043, 0.9706, 0.5767], ["O", 0.37, 0.9575, 0.8201], ["Y", 0.6736, 0.5785, 0.8974], ["Y", 0.7012, 0.5108, 0.7517], ["O", 0.8888, 0.9038, 0.8468], ["Sm", 0.1459, 0.346, 0.8239], ["O", 0.6491, 0.3591, 0.8966], ["O", 0.0543, 0.7084, 0.9491], ["O", 0.2441, 0.741, 0.8793], ["O", 0.6356, 0.6556, 0.4564], ["O", 0.5357, 0.9952, 0.882], ["Y", 0.3281, 0.0067, 0.7569], ["Y", 0.7275, 0.9559, 0.8859], ["Sm", 0.2278, 0.7242, 0.7965], ["O", 0.5256, 0.2782, 0.8184], ["O", 0.3728, 0.1635, 0.9112], ["O", 0.4901, 0.4242, 0.6246], ["O", 0.7005, 0.03, 0.9496], ["Y", 0.0447, 0.9112, 0.5873], ["O", 0.0375, 0.9217, 0.4954], ["Y", 0.9835, 0.5808, 0.5992], ["O", 0.5627, 0.2229, 0.9632], ["Y", 0.6357, 0.2961, 0.6404], ["O", 0.4303, 0.8034, 0.9438], ["O", 0.384, 0.8668, 0.5401], ["O", 0.8439, 0.6761, 0.6289], ["Y", 0.2379, 0.9349, 0.5052], ["O", 0.7932, 0.4636, 0.9527], ["Sm", 0.5322, 0.9549, 0.6805], ["O", 0.641, 0.7702, 0.8798], ["O", 0.7307, 0.2449, 0.7639], ["Y", 0.2238, 0.8189, 0.9408], ["Y", 0.5125, 0.2704, 0.7496], ["Sm", 0.7972, 0.0526, 0.6194], ["O", 0.7725, 0.205, 0.4956], ["O", 0.9632, 0.2924, 0.9491], ["O", 0.1938, 0.6807, 0.7299], ["O", 0.4264, 0.1622, 0.5562], ["O", 0.1278, 0.1406, 0.9857], ["O", 0.4367, 0.6995, 0.8132], ["Y", 0.3861, 0.1483, 0.8423], ["Y", 0.5848, 0.2085, 0.5202], ["O", 0.6268, 0.6492, 0.7058], ["Y", 0.9833, 0.4917, 0.9328], ["O", 0.0791, 0.4836, 0.6531], ["O", 0.9359, 0.7426, 0.7198], ["O", 0.0048, 0.0834, 0.6193], ["O", 0.8107, 0.2581, 0.6218], ["Sm", 0.7583, 0.2427, 0.9372], ["O", 0.4709, 0.5405, 0.8899], ["O", 0.177, 0.4992, 0.9525], ["O", 0.0189, 0.7007, 0.8148], ["O", 0.1422, 0.9257, 0.7722], ["O", 0.0043, 0.215, 0.697], ["O", 0.4035, 0.8448, 0.7229], ["O", 0.2823, 0.3396, 0.4862], ["O", 0.0601, 0.5348, 0.4829], ["O", 0.2016, 0.2537, 0.6142], ["O", 0.3304, 0.2042, 0.7746], ["Y", 0.9986, 0.2779, 0.6299], ["O", 0.3847, 0.3812, 0.9789], ["O", 0.6682, 0.0904, 0.5626], ["O", 0.8867, 0.4885, 0.7499], ["O", 0.852, 0.9699, 0.6804], ["O", 0.1301, 0.889, 0.65], ["O", 0.6446, 0.1171, 0.6645], ["O", 0.629, 0.3811, 0.6986], ["O", 0.2908, 0.9889, 0.9618], ["Sm", 0.7692, 0.9922, 0.5095], ["Y", 0.1813, 0.1128, 0.9198], ["Y", 0.4826, 0.516, 0.6879], ["Y", 0.8837, 0.8137, 0.7802], ["Sm", 0.2015, 0.2662, 0.7238], ["Y", 0.8333, 0.4113, 0.5297], ["O", 0.5192, 0.0808, 0.7367], ["O", 0.743, 0.6887, 0.7834], ["Sm", 0.9984, 0.7731, 0.881], ["Y", 0.2486, 0.5217, 0.502], ["O", 0.6551, 0.8752, 0.6278], ["O", 0.9178, 0.3406, 0.8227], ["Y", 0.2528, 0.2216, 0.5447], ["O", 0.2194, 0.7234, 0.4838], ["O", 0.8711, 0.8689, 0.9697], ["O", 0.646, 0.3784, 0.5461], ["O", 0.5028, 0.4864, 0.758], ["O", 0.6412, 0.8597, 0.5296], ["Y", 0.7304, 0.7465, 0.5778], ["O", 0.8537, 0.6082, 0.5416], ["Y", 0.4474, 0.4877, 0.8219], ["O", 0.8707, 0.6114, 0.8878], ["O", 0.9017, 0.0138, 0.7629], ["Y", 0.2746, 0.435, 0.6321]]}, "definitions": "The barrier for holes is the channel's valence edge less the insulator's, and that for electrons is the insulator's conduction edge less the channel's. By our own rule, the glass's valence edge passes over one filled level for every 20 anions, which in oxides usually puts it 0.2 to 0.7 eV under the highest, and with nitrogen can put it further. Its conduction edge passes over up to as many empty levels that are spread over fewer than ten atoms.", "run_times": ["r²SCAN and HSE06 on the channel's crystal in our DFT code (8 atoms): 46 s on 16 vCPUs (Intel Xeon).", "melt, quench and vibrations of the glass with PET-MAD, 6 runs (100 atoms): 1,070 to 2,047 s each on 4 vCPUs (AMD EPYC, Intel Xeon).", "r²SCAN relaxation of the glass in our DFT code, 6 runs (100 atoms): 304 to 587 s each on 16 vCPUs (AMD EPYC, Intel Xeon).", "levels of the glass in our DFT code, once with HSE06 and twice with dielectric-dependent PBE0, 6 runs (100 atoms): 270 to 549 s each on 16 vCPUs (AMD EPYC, Intel Xeon).", "melt and quench of the insulator on the channel with PET-MAD, 10 runs (225 atoms): 669 to 1,077 s each on 16 vCPUs (AMD EPYC, Intel Xeon).", "r²SCAN relaxation of the stack in our DFT code, 10 runs (225 atoms): 293 to 759 s each on 16 vCPUs (AMD EPYC, Intel Xeon)."]}